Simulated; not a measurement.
{"formula": "VCoNiRh", "space_group": "Pmmm", "property": "surface energy and work function", "of": {"face": "(0 0 1)", "terminations": ["VRh, with CoNi at 1.83 Å beneath it as cut", "CoNi, with VRh at 1.83 Å beneath it as cut"]}, "method": {"name": "r²SCAN on a slab", "program": "dft", "known_error": "In our r²SCAN tests on four faces of Fe and Ni, work functions were 0.25 to 1.0 eV too low, and Fe's mean surface energy matched measurement; other magnets' are untested."}, "notes": ["The slab was started in the crystal's magnetic order, and no other was tried at the face.", "The surface stress is rough: in our test on one face of a metal, it went from 0.8 to 1.9 N/m with the mesh and the thickness.", "The moments are sizes, for each element's outermost atoms, however deep those lie. Each is within a sphere whose radius is about 0.4 of its atom's shortest bond, so a change in that bond at the face changes the value by that alone.", "The cut breaks 15.4 Co–Rh (2.58 Å), 15.4 Ni–Rh (2.56 Å), 15.4 V–Co (2.56 Å) and 15.4 V–Ni (2.58 Å) bonds per nm², for the two new faces together.", "The slab's two sides differ, so its energy and stress are their means, and any pair of numbers is in the order of the terminations.", "The slab is bare and stoichiometric. A learned potential (PET-OMat) chose its cut and starting positions, from which r²SCAN relaxed it, with its middle held. A reconstruction may have been missed, and no other thickness was tried.", "The remaining notes are on the crystal's structure and ground state.", "r²SCAN puts the magnetic metals Cr, Fe and Co too low in energy beside many of their compounds, so one that has been made can seem unstable, most of all where that element is among its competing phases.", "r²SCAN can give a metal moments that are too large, or that the real one lacks, and can choose the wrong order."], "values": {"mean_surface_energy_J_per_m2": 2.73, "work_function_eV": [4.76, 4.34], "mean_tensile_surface_stress_averaged_over_directions_N_per_m": 2.2, "outer_atoms_move_out_from_slab_middle_A": [{"V": -0.01, "Rh": -0.02}, {"Co": 0.01, "Ni": -0.05}], "moment_within_spheres_of_topmost_atoms_μB": [{"V": 1.67, "Rh": 0.36, "Co": 1.69, "Ni": 0.36}, {"V": 1.2, "Rh": 0.34, "Co": 2.0, "Ni": 0.49}], "their_moment_within_spheres_in_the_crystal_μB": [{"V": 1.03, "Rh": 0.31, "Co": 1.56, "Ni": 0.31}, {"V": 1.03, "Rh": 0.31, "Co": 1.56, "Ni": 0.31}]}, "structure": {"cell": {"a": 3.582, "b": 3.634, "c": 3.665}, "sites": [["V", "1a", 0, 0, 0], ["Co", "1d", 0.5, 0, 0.5], ["Ni", "1g", 0, 0.5, 0.5], ["Rh", "1f", 0.5, 0.5, 0]], "relaxed_in": "r²SCAN", "starting_structure": "a calculated one from the Alexandria database", "slab": {"atoms": 12, "thickness_A": 11.0, "surface_cell": {"a": 3.58, "b": 3.63, "gamma": 90.0}}}, "ground_state": {"method": "r²SCAN", "program": "dft", "energy_above_hull_meV_per_atom": 13, "magnetic_order": "ferrimagnetic"}, "run_times": {"this_property": ["The learned potential PET-OMat, first guess at the structure, which DFT may not use (4 atoms): 11 s on 4 vCPUs (AMD EPYC).", "The learned potential PET-OMat, screening and relaxations of candidate slabs, 3 runs (at most 96 atoms): from 17 s (1 face) to 60 s (12 faces) on 16 vCPUs, summing to 1.8 min.", "r²SCAN relaxation in a fixed cell, 3 runs (spin-polarised, cell with vacuum, 5 steps): from 66 s (12 atoms, 110 k-points) to 1.7 min (20 atoms, 64 k-points) on 16 vCPUs (Intel Xeon), summing to 4.0 min.", "r²SCAN single point, 6 runs (spin-polarised): from 19 s (4 atoms, 4,320 k-points) to 2.0 min (20 atoms, 121 k-points, cell with vacuum) on 16 vCPUs (Intel Xeon), summing to 6.0 min.", "Together these used 3.1 vCPU-hours.", "These runs were for 3 cuts of its faces together."]}}